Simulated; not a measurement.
{"material": "LaAl₀.₅Y₀.₅O₃/PbHfO₃ on PbHfO₃(001)", "family": "junctions of perovskite oxides", "design": {"substrate": "PbHfO3", "face": "001", "first": "LaAl0.5Y0.5O3", "second": "PbHfO3"}, "junction": "LaAl₀.₅Y₀.₅O₃/PbHfO₃ on PbHfO₃(001)", "structure": "perovskite", "substrate": "PbHfO₃", "face": "(001)", "method": {"program": "dft", "version": "0.2.0 for most permittivities and relaxations of superlattices", "settings": "PAW at 520 eV. Each layer is relaxed in r²SCAN as a strained bulk crystal. Its band edges are those of a dielectric-dependent hybrid, which is PBE0 with its share of exact exchange set once to the inverse of the layer's electronic permittivity in r²SCAN. r²SCAN adds the shifts from a finer k-mesh and from spin–orbit coupling. The potentials at the atoms of an r²SCAN superlattice line up the two layers, whose middles are held while the interfaces relax, and the barriers are the mean of its two interfaces'."}, "check_against_measurements": {"summary": "The barrier for holes was compared with five measured junctions (Schafranek et al., 2011; Treske et al., 2015; Baniecki et al., 2017; Kim et al., 2019; Hoffmann et al., 2026), which are too few for a verdict. Two of the five are photoemission values that their authors think 0.3 and 0.4 eV too small, and two more junctions were left out since laboratories disagree. Its mean error was 0.58 eV in a value, more than the measured values' mean size of 0.34 eV, and 0.43 eV in a change between two junctions, which beats predicting no change (0.73 eV) only through one of the five. Two barriers calculated as 1.1 eV were measured as 0.16 and 0.30 eV, and one calculated as −0.54 eV as 0.15 eV. HSE06, which hadn't been chosen beforehand, did better on the same five, with 0.37 eV in a value and 0.16 eV in a change. The barrier for electrons did worse than predicting no change, with a mean error of 1.2 eV on six junctions, whose values were derived from valence offsets and gaps, or from tunnelling fits that their authors call underestimates (Kim et al., 2017 and 2019; Cho et al., 2021). Alloys and the gaps are unchecked.", "properties": {"barrier for holes": {"bar": "missed, with too few cases, an error in a change of 0.43 eV, against a bar of 0.35 and 0.73 for predicting no change, and an error in a value of 0.58 eV, against a bar of 0.17", "least_change_taken_as_resolved": "0.75 eV"}}, "failed": {"barrier for electrons": "an error in a change of 0.83 eV, against a bar of 0.13 and 0.27 for predicting no change"}}, "warnings": "An alloy is one small ordered cell, the interfaces are undoped, and the atoms don't vibrate. Whether a layer could be grown, or would relax its strain, separate or take another structure, is untested. Each bulk layer keeps a centre of inversion, so a ferroelectric is calculated unpolarised. The superlattice's free planes can polarise. In five junctions with a titanate, barring their moves in the plane changed the r²SCAN line-up by up to 0.05 eV. Relaxed in the DFT code's r²SCAN, eleven alloys' lattice constants lay from 0.1% below to 0.8% above the interpolated ones, so an alloy's strains can be out by that much. Two B cations in equal amounts are in rock-salt order, whose gap may be far from a random alloy's. The layers share an AO plane at one interface and a BO₂ plane at the other, and the barriers are the mean of the two. Those planes leave no charge even where the cations' valences differ, so any electron gas is left out.", "definitions": "The barrier for electrons is the second layer's conduction edge less the first's, and that for holes is the first's valence edge less the second's. Of the four methods, the last is the result, and the only one that the check against measurements speaks of. The substrate only sets the lattice in the plane. Strain is positive under tension, against a lattice that in an alloy is interpolated linearly between calculated ones.", "barriers_from_the_first_layer_into_the_second_eV": {"r²SCAN": {"electrons": -1.269, "holes": -0.357}, "HSE06": {"electrons": -1.62, "holes": -0.66}, "dielectric-dependent hybrid": {"electrons": -1.781, "holes": -0.915}, "that hybrid with spin–orbit coupling": {"electrons": -2.156, "holes": -0.903}}, "calculated_alignment": "straddling (type I)", "layers": [{"material": "LaAl₀.₅Y₀.₅O₃", "is_an_ordered_model_of_an_alloy": true, "strains_along_the_cell_vectors_in_the_plane_percent": [2.32, 2.32], "principal_strains_in_the_plane_percent": [2.32, 2.32], "strain_along_the_growth_percent": -1.29, "mean_bonds_A": {"Al–O": 1.961, "Y–O": 2.246}, "mean_B_O_B_angles_degrees": {"in the plane": 151.2, "across the plane": 147.1}, "electronic_permittivity_r2scan": 4.35, "share_of_exact_exchange": 0.23, "orbitals_of_the_edges_r2scan": {"valence": {"O 2p": 0.948, "La 5p": 0.022, "La 5d": 0.017, "La 4f": 0.009}, "conduction": {"O 2s": 0.018, "O 2p": 0.04, "Al 3p": 0.011, "Y 4d": 0.21, "La 5d": 0.289, "La 4f": 0.429}}, "gap_eV": {"r²SCAN": 4.75, "HSE06": 5.975, "dielectric-dependent hybrid": 6.54, "that hybrid with spin–orbit coupling": 6.542}, "structure_before_relaxing_A": {"symbols": ["O", "O", "O", "O", "O", "O", "O", "O", "O", "O", "O", "O", "Al", "Y", "Y", "Al", "La", "La", "La", "La"], "cell": [[5.814, 0.0, 0.0], [0.0, 5.814, 0.0], [0.0, 0.0, 7.925043]], "positions": [[1.30815, 1.59885, -0.19814], [4.21515, 1.30815, 0.19814], [1.59885, 4.50585, -0.19814], [4.50585, 4.21515, 0.19814], [0.29068, 0.0, 1.981261], [2.61632, 2.907, 1.981261], [1.30815, 1.59885, 4.160661], [4.21515, 1.30815, 3.764381], [1.59885, 4.50585, 4.160661], [4.50585, 4.21515, 3.764381], [-0.29068, 0.0, 5.943782], [3.19768, 2.907, 5.943782], [0.0, 0.0, 0.0], [2.907, 2.907, 0.0], [0.0, 0.0, 3.962521], [2.907, 2.907, 3.962521], [2.907, 0.0, 1.981261], [0.0, 2.907, 1.981261], [2.907, 0.0, 5.943782], [0.0, 2.907, 5.943782]]}, "structure_after_relaxing_A": {"symbols": ["O", "O", "O", "O", "O", "O", "O", "O", "O", "O", "O", "O", "Al", "Y", "Y", "Al", "La", "La", "La", "La"], "cell": [[5.814, 0.0, 0.0], [0.0, 5.814, 0.0], [0.018695, 0.0, 7.931573]], "positions": [[1.120255, 1.616684, 7.523141], [4.240036, 1.121895, 0.387787], [1.592659, 4.692105, 7.543787], [4.71244, 4.197316, 0.408432], [0.560877, 0.170158, 1.822535], [2.355471, 3.077158, 2.143251], [1.342384, 1.785105, 4.353574], [4.017908, 1.290316, 3.557354], [1.814788, 4.523684, 4.374219], [4.490311, 4.028895, 3.578], [5.271818, -0.170158, 6.109038], [3.477225, 2.736842, 5.788322], [-0.0, 0.0, -0.0], [2.907, 2.907, 0.0], [0.009348, 0.0, 3.965787], [2.916348, 2.907, 3.965787], [2.959473, -0.229054, 1.995187], [-0.043125, 2.677946, 1.9706], [2.873222, 0.229054, 5.936387], [0.06182, 3.136054, 5.960973]]}}, {"material": "PbHfO₃", "is_an_ordered_model_of_an_alloy": false, "strains_along_the_cell_vectors_in_the_plane_percent": [0.0, 0.0], "principal_strains_in_the_plane_percent": [0.0, 0.0], "strain_along_the_growth_percent": -0.1, "mean_bonds_A": {"Hf–O": 2.089}, "mean_B_O_B_angles_degrees": {"in the plane": 159.4, "across the plane": 159.1}, "electronic_permittivity_r2scan": 5.77, "share_of_exact_exchange": 0.173, "orbitals_of_the_edges_r2scan": {"valence": {"O 2p": 0.765, "Pb 6s": 0.226}, "conduction": {"O 2s": 0.151, "O 2p": 0.065, "Hf 5s": 0.009, "Hf 6s": 0.007, "Hf 5d": 0.074, "Pb 6p": 0.692}}, "gap_eV": {"r²SCAN": 3.124, "HSE06": 3.696, "dielectric-dependent hybrid": 3.843, "that hybrid with spin–orbit coupling": 3.484}, "structure_before_relaxing_A": {"symbols": ["O", "O", "O", "O", "O", "O", "O", "O", "O", "O", "O", "O", "Hf", "Hf", "Hf", "Hf", "Pb", "Pb", "Pb", "Pb"], "cell": [[5.814, 0.0, 0.0], [0.0, 5.814, 0.0], [0.0, 0.0, 8.222]], "positions": [[1.30815, 1.59885, -0.205556], [4.21515, 1.30815, 0.205556], [1.59885, 4.50585, -0.205556], [4.50585, 4.21515, 0.205556], [0.290692, 0.0, 2.0555], [2.616308, 2.907, 2.0555], [1.30815, 1.59885, 4.316556], [4.21515, 1.30815, 3.905444], [1.59885, 4.50585, 4.316556], [4.50585, 4.21515, 3.905444], [-0.290692, 0.0, 6.1665], [3.197692, 2.907, 6.1665], [0.0, 0.0, 0.0], [2.907, 2.907, 0.0], [0.0, 0.0, 4.111], [2.907, 2.907, 4.111], [2.907, 0.0, 2.0555], [0.0, 2.907, 2.0555], [2.907, 0.0, 6.1665], [0.0, 2.907, 6.1665]]}, "structure_after_relaxing_A": {"symbols": ["O", "O", "O", "O", "O", "O", "O", "O", "O", "O", "O", "O", "Hf", "Hf", "Hf", "Hf", "Pb", "Pb", "Pb", "Pb"], "cell": [[5.814, 0.0, 0.0], [0.0, 5.814, 0.0], [0.0, 0.0, 8.213996]], "positions": [[1.283316, 1.622323, 7.927614], [4.190316, 1.284677, 0.286381], [1.623684, 4.529323, 7.927614], [4.530684, 4.191677, 0.286381], [0.377226, 0.03562, 2.053499], [2.529774, 2.94262, 2.053499], [1.283316, 1.622323, 4.393379], [4.190316, 1.284677, 3.820616], [1.623684, 4.529323, 4.393379], [4.530684, 4.191677, 3.820616], [5.436774, -0.03562, 6.160497], [3.284226, 2.87138, 6.160497], [0.0, -0.0, 0.0], [2.907, 2.907, 0.0], [0.0, -0.0, 4.106998], [2.907, 2.907, 4.106998], [2.946276, -0.061024, 2.053499], [-0.039276, 2.845976, 2.053499], [2.867724, 0.061024, 6.160497], [0.039276, 2.968024, 6.160497]]}}], "superlattice": {"thicknesses_A": {"LaAl₀.₅Y₀.₅O₃": 21.8, "PbHfO₃": 26.7}, "atoms_held": [1, 3, 6, 8, 11, 14, 17, 20, 23, 26, 29, 31, 34, 36, 39, 42, 45, 48, 51, 53, 56, 59, 63, 66, 70, 73, 76, 79, 82, 85, 89, 92, 95, 98, 102, 105, 108, 111, 115, 118], "structure_before_relaxing_A": {"symbols": ["O", "O", "O", "O", "O", "O", "O", "O", "O", "O", "O", "O", "O", "O", "O", "O", "O", "O", "O", "O", "O", "O", "O", "O", "O", "O", "O", "O", "O", "O", "O", "O", "O", "Al", "Al", "Al", "Y", "Y", "Y", "Y", "Y", "Al", "Al", "Al", "La", "La", "La", "La", "La", "La", "La", "La", "La", "La", "La", "O", "O", "O", "O", "O", "O", "O", "O", "O", "O", "O", "O", "O", "O", "O", "O", "O", "O", "O", "O", "O", "O", "O", "O", "O", "O", "O", "O", "O", "O", "O", "O", "O", "O", "O", "O", "O", "O", "O", "Hf", "Hf", "Hf", "Hf", "Hf", "Hf", "Hf", "Hf", "Hf", "Hf", "Hf", "Hf", "Hf", "Pb", "Pb", "Pb", "Pb", "Pb", "Pb", "Pb", "Pb", "Pb", "Pb", "Pb", "Pb", "Pb"], "cell": [[5.814, 0.0, 0.0], [0.0, 5.814, 0.0], [0.051411, 0.0, 48.507313]], "positions": [[1.152971, 1.616684, 48.098881], [1.120255, 1.616684, 7.523141], [1.13895, 1.616684, 15.454714], [4.258731, 1.121895, 8.31936], [4.277426, 1.121895, 16.250933], [1.625375, 4.692105, 48.119527], [1.592659, 4.692105, 7.543787], [1.611354, 4.692105, 15.47536], [4.731135, 4.197316, 8.340005], [4.74983, 4.197316, 16.271578], [0.560877, 0.170158, 1.822535], [0.579572, 0.170158, 9.754108], [0.598267, 0.170158, 17.685681], [2.355471, 3.077158, 2.143251], [2.374166, 3.077158, 10.074824], [2.392861, 3.077158, 18.006397], [1.342384, 1.785105, 4.353574], [1.361079, 1.785105, 12.285147], [1.379774, 1.785105, 20.21672], [4.017908, 1.290316, 3.557354], [4.036603, 1.290316, 11.488927], [4.055298, 1.290316, 19.4205], [1.814788, 4.523684, 4.374219], [1.833483, 4.523684, 12.305792], [1.852178, 4.523684, 20.237365], [4.490311, 4.028895, 3.578], [4.509006, 4.028895, 11.509573], [4.527701, 4.028895, 19.441146], [5.271818, 5.643842, 6.109038], [5.290513, 5.643842, 14.040611], [3.477225, 2.736842, 5.788322], [3.49592, 2.736842, 13.719895], [3.514615, 2.736842, 21.651468], [-0.0, 0.0, -0.0], [0.018695, 0.0, 7.931573], [0.03739, 0.0, 15.863146], [2.925695, 2.907, 7.931573], [2.94439, 2.907, 15.863146], [0.009348, 0.0, 3.965787], [0.028043, 0.0, 11.89736], [0.046738, 0.0, 19.828933], [2.916348, 2.907, 3.965787], [2.935043, 2.907, 11.89736], [2.953738, 2.907, 19.828933], [2.959473, 5.584946, 1.995187], [2.978168, 5.584946, 9.92676], [2.996863, 5.584946, 17.858333], [5.770875, 2.677946, 1.9706], [5.78957, 2.677946, 9.902173], [5.808265, 2.677946, 17.833746], [2.873222, 0.229054, 5.936387], [2.891917, 0.229054, 13.86796], [0.06182, 3.136054, 5.960973], [0.080515, 3.136054, 13.892546], [0.09921, 3.136054, 21.824119], [1.334727, 1.622323, 23.578943], [1.334727, 1.622323, 31.792939], [1.334727, 1.622323, 40.006935], [4.241727, 1.284677, 24.151706], [4.241727, 1.284677, 32.365702], [4.241727, 1.284677, 40.579698], [4.190316, 1.284677, 0.286381], [1.675095, 4.529323, 23.578943], [1.675095, 4.529323, 31.792939], [1.675095, 4.529323, 40.006935], [4.582095, 4.191677, 24.151706], [4.582095, 4.191677, 32.365702], [4.582095, 4.191677, 40.579698], [4.530684, 4.191677, 0.286381], [0.428637, 0.03562, 25.918824], [0.428637, 0.03562, 34.13282], [0.428637, 0.03562, 42.346816], [2.581185, 2.94262, 25.918824], [2.581185, 2.94262, 34.13282], [2.581185, 2.94262, 42.346816], [1.334727, 1.622323, 28.258704], [1.334727, 1.622323, 36.4727], [1.334727, 1.622323, 44.686696], [4.241727, 1.284677, 27.685941], [4.241727, 1.284677, 35.899937], [4.241727, 1.284677, 44.113933], [1.675095, 4.529323, 28.258704], [1.675095, 4.529323, 36.4727], [1.675095, 4.529323, 44.686696], [4.582095, 4.191677, 27.685941], [4.582095, 4.191677, 35.899937], [4.582095, 4.191677, 44.113933], [5.488185, 5.77838, 21.811826], [5.488185, 5.77838, 30.025822], [5.488185, 5.77838, 38.239818], [5.488185, 5.77838, 46.453814], [3.335637, 2.87138, 30.025822], [3.335637, 2.87138, 38.239818], [3.335637, 2.87138, 46.453814], [0.051411, 0.0, 23.865325], [0.051411, 0.0, 32.079321], [0.051411, 0.0, 40.293317], [2.958411, 2.907, 23.865325], [2.958411, 2.907, 32.079321], [2.958411, 2.907, 40.293317], [2.907, 2.907, 0.0], [0.051411, 0.0, 27.972323], [0.051411, 0.0, 36.186319], [0.051411, 0.0, 44.400315], [2.958411, 2.907, 27.972323], [2.958411, 2.907, 36.186319], [2.958411, 2.907, 44.400315], [2.997687, 5.752976, 25.918824], [2.997687, 5.752976, 34.13282], [2.997687, 5.752976, 42.346816], [5.826135, 2.845976, 25.918824], [5.826135, 2.845976, 34.13282], [5.826135, 2.845976, 42.346816], [2.919135, 0.061024, 21.811826], [2.919135, 0.061024, 30.025822], [2.919135, 0.061024, 38.239818], [2.919135, 0.061024, 46.453814], [0.090687, 2.968024, 30.025822], [0.090687, 2.968024, 38.239818], [0.090687, 2.968024, 46.453814]]}, "structure_after_relaxing_A": {"symbols": ["O", "O", "O", "O", "O", "O", "O", "O", "O", "O", "O", "O", "O", "O", "O", "O", "O", "O", "O", "O", "O", "O", "O", "O", "O", "O", "O", "O", "O", "O", "O", "O", "O", "Al", "Al", "Al", "Y", "Y", "Y", "Y", "Y", "Al", "Al", "Al", "La", "La", "La", "La", "La", "La", "La", "La", "La", "La", "La", "O", "O", "O", "O", "O", "O", "O", "O", "O", "O", "O", "O", "O", "O", "O", "O", "O", "O", "O", "O", "O", "O", "O", "O", "O", "O", "O", "O", "O", "O", "O", "O", "O", "O", "O", "O", "O", "O", "O", "Hf", "Hf", "Hf", "Hf", "Hf", "Hf", "Hf", "Hf", "Hf", "Hf", "Hf", "Hf", "Hf", "Pb", "Pb", "Pb", "Pb", "Pb", "Pb", "Pb", "Pb", "Pb", "Pb", "Pb", "Pb", "Pb"], "cell": [[5.814, 0.0, 0.0], [0.0, 5.814, 0.0], [0.051411, 0.0, 48.507313]], "positions": [[1.667067, 1.206112, 48.455322], [1.120255, 1.616684, 7.523141], [1.135932, 1.622894, 15.444821], [4.258731, 1.121895, 8.31936], [4.273998, 1.121642, 16.254255], [1.426518, 4.175536, 48.352769], [1.592659, 4.692105, 7.543787], [1.613698, 4.69815, 15.479939], [4.731135, 4.197316, 8.340005], [4.748971, 4.206946, 16.278094], [0.452086, -0.174747, 1.834899], [0.579572, 0.170158, 9.754108], [0.596167, 0.18404, 17.67154], [2.530682, 3.034434, 2.060828], [2.374166, 3.077158, 10.074824], [2.40913, 3.059948, 17.984687], [1.298789, 1.856443, 4.238623], [1.361079, 1.785105, 12.285147], [1.310944, 1.843417, 20.173267], [3.93198, 1.221175, 3.600707], [4.036603, 1.290316, 11.488927], [4.028174, 1.324313, 19.478428], [1.853261, 4.557315, 4.279914], [1.833483, 4.523684, 12.305792], [1.797337, 4.483545, 20.132912], [4.56322, 3.975879, 3.613311], [4.509006, 4.028895, 11.509573], [4.513524, 4.025687, 19.469614], [5.280288, 5.639956, 6.098698], [5.290513, 5.643842, 14.040611], [3.450738, 2.740059, 5.777444], [3.49592, 2.736842, 13.719895], [3.421961, 2.850619, 21.77071], [0.045149, 0.002023, 0.022906], [0.018695, 0.0, 7.931573], [0.033911, 0.010504, 15.858172], [2.925695, 2.907, 7.931573], [2.948977, 2.907423, 15.858642], [-0.016486, 0.06569, 3.950129], [0.028043, 0.0, 11.89736], [0.049035, 0.013118, 19.799277], [2.961764, 2.906451, 3.939401], [2.935043, 2.907, 11.89736], [2.915585, 2.920579, 19.833982], [2.909665, 5.664884, 1.923126], [2.978168, 5.584946, 9.92676], [2.988323, 5.586432, 17.860636], [5.889767, 2.979479, 1.906251], [5.78957, 2.677946, 9.902173], [5.82145, 2.70698, 17.841329], [2.875623, 0.227638, 5.908915], [2.891917, 0.229054, 13.86796], [0.063525, 3.165903, 5.93643], [0.080515, 3.136054, 13.892546], [0.06937, 3.123628, 21.784754], [1.28806, 1.634108, 23.482425], [1.334727, 1.622323, 31.792939], [1.358135, 1.587852, 40.035606], [4.22965, 1.276209, 24.123025], [4.241727, 1.284677, 32.365702], [4.216324, 1.247522, 40.549425], [4.535204, 1.412256, 0.393219], [1.553366, 4.414332, 23.534847], [1.675095, 4.529323, 31.792939], [1.651336, 4.495313, 40.033364], [4.589119, 4.135699, 24.112626], [4.582095, 4.191677, 32.365702], [4.609541, 4.154885, 40.544976], [4.395784, 4.367368, 0.309445], [0.349014, -0.146987, 25.933402], [0.428637, 0.03562, 34.13282], [0.340237, -0.157685, 42.404713], [2.64082, 2.748739, 25.901122], [2.581185, 2.94262, 34.13282], [2.660298, 2.772475, 42.37498], [1.404362, 1.533715, 28.270059], [1.334727, 1.622323, 36.4727], [1.621986, 1.308097, 44.670954], [4.245926, 1.276148, 27.725643], [4.241727, 1.284677, 35.899937], [4.397947, 1.396928, 44.178883], [1.591035, 4.43861, 28.271906], [1.675095, 4.529323, 36.4727], [1.436559, 4.242919, 44.706076], [4.558136, 4.190012, 27.729945], [4.582095, 4.191677, 35.899937], [4.458726, 4.302441, 44.277001], [5.411101, 5.589733, 21.919797], [5.477726, 5.720753, 30.034603], [5.488185, 5.77838, 38.239818], [5.744293, 5.682724, 46.635248], [3.334057, 2.79918, 30.025286], [3.335637, 2.87138, 38.239818], [3.221935, 2.707706, 46.499692], [0.051397, 0.051941, 23.886507], [0.051411, 0.0, 32.079321], [0.045842, 0.030069, 40.30709], [2.953232, 2.943889, 23.80229], [2.958411, 2.907, 32.079321], [2.967794, 2.936042, 40.29248], [2.983891, 2.829701, 0.01012], [0.052706, 0.032723, 27.996542], [0.051411, 0.0, 36.186319], [0.036822, 0.048341, 44.505729], [2.946933, 2.949103, 27.972904], [2.958411, 2.907, 36.186319], [2.973299, 2.929452, 44.440635], [3.02981, 6.060045, 25.938946], [2.997687, 5.752976, 34.13282], [2.996216, 6.070952, 42.418146], [5.807338, 3.124849, 25.915765], [5.826135, 2.845976, 34.13282], [5.847622, 3.186747, 42.418562], [2.931521, 0.182588, 21.674064], [2.924677, 0.17068, 30.025974], [2.919135, 0.061024, 38.239818], [2.761314, 0.176333, 46.519582], [0.084376, 3.060332, 30.025735], [0.090687, 2.968024, 38.239818], [0.134118, 3.251928, 46.551803]]}}, "run_times": ["r²SCAN relaxation of a strained layer in the DFT code, 4 runs (20 atoms): 65 to 100 s each on 16 vCPUs (AMD EPYC, Intel Xeon).", "r²SCAN bands and permittivity of a strained layer in the DFT code, 2 runs (20 atoms): 81 to 128 s each on 16 vCPUs (AMD EPYC, Intel Xeon).", "r²SCAN, HSE06, dielectric-dependent hybrid and spin–orbit levels of a strained layer in the DFT code, 2 runs (20 atoms): 195 to 273 s each on 16 vCPUs (AMD EPYC, Intel Xeon).", "r²SCAN relaxation of the superlattice (120 atoms): 599 s on 16 vCPUs (Intel Xeon)."]}